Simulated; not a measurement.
{"formula": "EuIr2Ge2", "space_group": "I4/mmm", "property": "orbital make-up of the electronic states", "method": {"name": "r²SCAN, with Löwdin's projections of the states", "program": "our DFT code", "known_error": "In our tests on 61 crystals, our DFT code and VASP agreed within 0.05 eV on a centre and 1 point on a share nine times in ten, but another choice of orbitals often changes a share by 10 to 60% of itself, and typically moves a centre by 0.1 eV, or by 0.3 for an early metal's d and 0.7 for a metal's p."}, "notes": ["Our DFT code projects the states on free atoms' orbitals, made orthogonal by Löwdin's method, and our own script averages over energy, so counts and shares are approximate.", "A shell's centre is the mean energy of the middle 80% of its filled states, over all its element's atoms, and its marks are the means around their 10% and 90% points. Its count includes its share of the bonds, so a formally empty shell has one too.", "Energies are from the Fermi level, and states are counted down to −12 eV, or −17 for Eu 5d, Ge 4s and Ge 4p. A shell may have gaps between its marks, so its centre is a mean and needn't be a level. Weight in a distant band can pull a mark far out, and the centre too.", "Densities of states are of both spins, and are converged to about 5%, except beside narrow peaks and in dips. Those at the Fermi level are averaged over about 0.1 eV, so beside a steep edge they take in its tail.", "The rest of the states lies in shells that aren't named, such as most elements' outer s, or in no orbital, as between the atoms. Most metals' empty p shells aren't projected on, so their neighbours' counts and shares take in part of that weight.", "The d shell of Eu is wide enough to take in part of the neighbours' states, so its weight in the filled states and at the Fermi level can be too high.", "These states are calculated without spin–orbit coupling, which would split Eu 4f and Ir 5d.", "The remaining notes are on the crystal's structure and ground state.", "r²SCAN puts Eu's filled 4f levels too high, which narrows the gap of a compound of divalent Eu or closes it, and its volume can be 5% too small.", "r²SCAN can choose the wrong magnetic order in a metal."], "caution": "The crystal's structure or ground state is in some doubt; see the notes after the results.", "values": {"filled_shells": {"Eu 5d": {"electrons_per_atom": 1.8, "centre_eV": -3.88, "lower_mark_eV": -10.2, "upper_mark_eV": -0.6}, "Eu 4f": {"electrons_per_atom": 6.8, "centre_eV": -0.42, "lower_mark_eV": -0.6, "upper_mark_eV": -0.2}, "Ir 5d": {"electrons_per_atom": 8.1, "centre_eV": -3.31, "lower_mark_eV": -5.8, "upper_mark_eV": -1.4}, "Ge 4s": {"electrons_per_atom": 1.3, "centre_eV": -9.84, "lower_mark_eV": -11.3, "upper_mark_eV": -4.4}, "Ge 4p": {"electrons_per_atom": 2.7, "centre_eV": -4.25, "lower_mark_eV": -6.8, "upper_mark_eV": -1.4}}, "states_at_the_fermi_level_per_eV_per_atom": 0.47, "mean_states_per_eV_per_atom_in_ranges_from_the_fermi_level": {"−1.5 to 0 eV": 1.28, "−0.3 to 0 eV": 1.1, "0 to 0.3 eV": 0.38, "0 to 1.5 eV": 0.53}, "shares_at_the_fermi_level_percent": {"Eu 4f": 42, "Ir 5d": 22, "Eu 5d": 14, "Ge 4p": 13, "Ge 4s": 2, "the rest": 6}, "states_at_the_fermi_level_per_eV_per_atom_of_its_element": {"Eu 5d": 0.32, "Eu 4f": 0.98, "Ir 5d": 0.26, "Ge 4s": 0.027, "Ge 4p": 0.15}}, "structure": {"cell": {"a": 4.175, "c": 10.524}, "sites": [["Eu", "2a", 0, 0, 0], ["Ir", "4d", 0, 0.5, 0.25], ["Ge", "4e", 0, 0, 0.3735]], "relaxed_in": "r²SCAN", "starting_structure": "a calculated one from the Materials Project"}, "ground_state": {"method": "r²SCAN", "program": "our DFT code", "energy_above_hull_meV_per_atom": 0, "magnetic_order": "ferromagnetic", "kind_of_order_is_decided_in_this_method": false}, "notes_on_the_results": {"notes": ["Within 1.5 eV of the Fermi level the density of states, per eV and atom and averaged over about 0.1 eV, is highest (4.36) at −0.45 eV. It stays above half of that from −0.58 to −0.28 eV. Within 1.5 eV of the Fermi level it is lowest (0.33) at +0.40 eV.", "The remaining notes are on the crystal's structure and ground state.", "Learned potentials relaxed some other structures of this formula and put them higher, and DFT didn't calculate them, so one may still be lower.", "The magnetic order is undecided, since the lowest states are too close to rank with confidence.", "Spin–orbit coupling takes the ground state's density of states at the Fermi level from 0.47 to 0.59 per eV per atom."]}, "run_times": {"this_property": ["Our DFT code, r²SCAN single point with density of states (5 atoms, 9×9×9 k-mesh, 17×17×17 k-mesh for the density of states, spin-polarised): 25 s on 16 vCPUs (AMD EPYC)."]}}